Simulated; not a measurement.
{"formula": "MgNi2O3(O2)", "space_group": "Cmcm", "property": "surface energy and work function", "of": {"face": "(0 1 0)", "termination": "2 O (out of MgO2), with Mg (out of MgO2) at 1.97 Å and O at 2.53 Å beneath it as cut"}, "method": {"name": "r²SCAN on a slab", "program": "dft"}, "notes": ["The cut isn't flat, but goes round some atoms.", "The cut breaks 10.3 Ni–O (1.93 Å) bonds per nm², for the two new faces together.", "The slab is bare and stoichiometric. A learned potential (PET-OMat) chose its cut and starting positions, from which r²SCAN relaxed it.", "The remaining notes are on the crystal's structure and ground state.", "r²SCAN can give a metal moments that are too large, or that the real one lacks, and can choose the wrong order."], "caution": "Some of these results are doubtful; see the notes after them.", "structure": {"cell": {"a": 3.752, "b": 10.539, "c": 10.321}, "sites": [["Mg", "4c", 0, 0.0931, 0.25], ["Ni", "8f", 0, 0.2575, 0.598], ["O", "4c", 0, 0.6457, 0.25], ["O", "8f", 0, 0.0941, 0.6831], ["O", "8f", 0, 0.2047, 0.0779]], "relaxed_in": "r²SCAN", "starting_structure": "a calculated one from the Alexandria database", "slab": {"atoms": 32, "thickness_A": 10.5, "surface_cell": {"a": 3.75, "b": 10.32, "gamma": 90.0}}}, "values": {"surface_energy_J_per_m2": null, "work_function_eV": null}, "ground_state": {"method": "r²SCAN", "program": "dft", "energy_above_hull_meV_per_atom": 232, "magnetic_order": "antiferromagnetic", "kind_of_order_is_decided_in_this_method": false}, "notes_on_the_results": {"notes": ["The slab, or the cell that it's set against, may not have kept the crystal's state of spins and orbitals. So its figures are unreliable, and none is given as a value.", "In r²SCAN+U (U = 2.4 eV on Ni) the crystal is a metal. Here it's relaxed and cut without the U, which our slabs keep only for closed shells, or for magnets with a clear gap. The slab's d or f electrons may still have settled in other orbitals than the crystal's, which isn't checked directly.", "The remaining notes are on the crystal's structure and ground state.", "Another structure of this formula, one from the Materials Project in space group P2_1/m, lies 48 meV per atom below the crystal.", "The magnetic order is undecided, since the lowest states are too close to rank with confidence.", "The crystal's O₂ or O₃ groups have unpaired electrons, which r²SCAN spreads into a band. The superoxides of K, Rb and Cs are really insulators (Kováčik et al., 2012, arXiv:1206.1423), and this crystal may well be one too."], "on_the_method": {"known_error": "None applies, since it gives no value."}}, "run_times": {"this_property": ["The learned potential PET-OMat, first guess at the structure, which DFT may not use (32 atoms): 12 s on 4 vCPUs (Intel Xeon).", "The learned potential PET-OMat, screening and relaxations of candidate slabs, 4 runs: from 1.9 min (at most 96 atoms, 1 face) to 6.1 min (at most 147 atoms, 5 faces) on 16 vCPUs (AMD EPYC), summing to 16 min.", "r²SCAN relaxation in a fixed cell, 4 runs (spin-polarised, cell with vacuum): from 43 s (32 atoms, 40 k-points, 5 steps) to 15 min (96 atoms, 20 k-points, 11 steps) on 16 vCPUs (AMD EPYC), summing to 18 min.", "r²SCAN single point, 7 runs (spin-polarised): from 44 s (32 atoms, 630 k-points) to 7.0 min (96 atoms, 45 k-points, cell with vacuum) on 16 vCPUs, summing to 14 min.", "Together these used 13 vCPU-hours.", "These runs were for 4 cuts of its faces together."]}}